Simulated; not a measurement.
{"fragment": "Al(CH3)2", "formula": "AlC2H6", "covered_by": "dmap*, 4 in the cell, or 2.4 a nm²", "abbreviations": {"dmap": "1-dimethylamino-2-propoxide, C5H12NO"}, "face": "NiAl(110)", "about": "Part of a network of reactions for the thermal atomic layer deposition of NiAl on itself. The slab was cut from the crystal at rev-vdW-DF2's lattice (a = 2.881 Å), and is 6.2 Å thick, with its lowest 50% of atoms held and Al and Ni outermost. In rev-vdW-DF2 it had the lowest surface energy of 8 endings of 5 low-index faces that aren't polar, each in its smallest cell, at chemical potentials midway between those of the film's equilibria with its two neighbouring solids. In rev-vdW-DF2's tests of this slab with Cl, CO and an adatom, a finer k-mesh than the energies' moved an energy of adsorption by up to 0.02 eV (1.2%), a wider cell (where the site was the same) by 0.01 eV (1.1%), and more held layers by 0.04 eV (2.9%), where the percentages are of those energies' mean size.", "method": "Plane-wave PAW DFT in our DFT code. rev-vdW-DF2 made the structures and vibrations, from starts that learned potentials proposed, and r²SCAN+rVV10, optB88-vdW and RPBE are single points on those structures. optB88-vdW is close kin to rev-vdW-DF2, so their agreement shows little. RPBE has no dispersion, so it binds large fragments too weakly, to the slab and to each other. A star marks what is adsorbed. Energies are electronic, with no zero-point energy unless they say so. PET-MAD ran with D3 dispersion. The slab is Al56Ni56, with its lowest 56 atoms held, in a cell of 1.64 nm² by 25 Å, with a dipole correction. Its k-mesh is 2×2 shifted for structures and 3×3 for energies, which are extrapolated from a Gaussian smearing of 0.2 eV. Each energy had a search for lower electronic states. rev-vdW-DF2's also tested for a magnet, and the other methods have spin only where it found one. In a bond or a structure the slab's atoms are marked (s) and the layer's (l), and z is from the slab's highest atom under the layer alone. Atoms count as bonded within 1.22 times the sum of their covalent radii plus 0.1 Å, and hollows of different stacking aren't told apart. Wavenumbers are with the slab held still, so by the reduced mass the stretch of a bond to one of its atoms is too low, by up to about half where that atom is much the lighter. The layer is held still too, so the stretch of a heavy atom's bond to one of its light atoms can be several times too low. The layer's copies are spectators, and whatever the equation names is added to them. Every structure has that same count, which stay whole on the slab but are arranged anew, and its energy is taken against the layer alone, as its own search arranged it, which needn't be the lowest way. What is added can squeeze the spectators into the rest of a small cell, which can cost more than on a wide face at this coverage. Only a metal atom that is added, bare or in a complex, may bond to spectators, and not if one of its ligands is their like. Any other bond to one counts as another species, and so as another step. Whether such a layer would form, or last at a process's temperature, isn't tested here.", "the_layer_alone_in_rev-vdW-DF2": {"copies_by_their_bonds": {"N to 1 Al; O to 1 Al and 1 Ni": 2, "N to 1 Al; O to 1 Al": 1, "O to 2 Al": 1}}, "known_errors": ["Against 9 binding energies of H, O and small molecules on Ru, Rh and Ir, derived from measurements, the mean absolute error was 0.33 eV (29% of the mean size) in rev-vdW-DF2, 0.49 (43%) in r²SCAN+rVV10, 0.33 (29%) in optB88-vdW and 0.29 (25%) in RPBE. In rev-vdW-DF2, all of them were too strong. RPBE's error is mostly that of NH₃ and two alkanes, which it binds too weakly or not at all. In rev-vdW-DF2, 7 differences between them of over 0.2 eV (0.61 on average) were 25% off, and 100% had the right sign. So rev-vdW-DF2 missed our pass mark (0.2 eV and 25%, with differences under 50% off and 85% right in sign). Trends between faces are barely tested. No measured case had a halogen, a precursor or a large ligand, or was on Mo or a compound.", "In all 26 whole reactions that were checked against tabulated enthalpies (of metal halides, carbonyls and RuO₄), all four methods put the way from the gaseous precursor to the film too far uphill, by a mean 1.6 to 1.9 eV a molecule (47% to 57% of the mean size). Their spread doesn't show this error, and how it's shared among the steps is unknown.", "That check is of clean faces. Among spectators only two values were checked, water's binding among O on Ru and CO's barrier to burning among O on Rh (with 0.44 of a layer, against the measured 0.5), and the mean absolute error was 0.18 eV (20% of the mean size) in rev-vdW-DF2, 0.33 (37%) in r²SCAN+rVV10, 0.18 (21%) in optB88-vdW and 0.27 (30%) in RPBE. These are too few for a pass.", "A lower arrangement may exist. A fragment that is no step's reactant has seldom had such a start.", "Of 161 random states and tops on covered faces, a search twice as long from another seed found one lower by over 0.1 eV for 29 (18%), by 1.12 eV at most, and only a higher one for 25. It found one for 1 of the 2 that had none.", "In 14 random cases with no spin in the narrower cells, VASP's r²SCAN+rVV10 gave the saddles' heights over their two ends within 0.008 eV of this program's on average (1.0% of their mean size), and 0.04 eV at worst."], "search": "The learned potential PET-MAD relaxed 70 starts, and then 32 changes to the lowest. Some were set aside, as it broke up (2 starts); two spectators came within bonding distance (2 starts); a spectator rose out of contact with the slab (1 start). Another learned potential relaxed the lowest again. DFT relaxed 4 of the proposed structures.", "reaction": "Al(solid) + 2 CH4(g) → Al(CH3)2* + H2(g)", "its_energy_eV": {"covered": {"rev-vdW-DF2": 0.39, "r²SCAN+rVV10": 0.29, "optB88-vdW": 0.14, "RPBE": 0.77, "range": "0.63 eV, 158% of their mean size (0.25 eV without RPBE)", "signs": "agree"}, "clean": {"rev-vdW-DF2": 0.21, "r²SCAN+rVV10": 0.18, "optB88-vdW": 0.07, "RPBE": 0.82}}, "rise_from_the_clean_face_eV": {"rev-vdW-DF2": 0.18, "r²SCAN+rVV10": 0.11, "optB88-vdW": 0.08, "RPBE": -0.05, "range": "0.23 eV, 219% of their mean size (0.10 eV without RPBE)", "signs": "differ, but only by RPBE's"}, "in_rev-vdW-DF2": {"bonded": "Al to 2 Al and 1 Ni; Al to a spectator's O", "bonded_on_the_clean_face": "Al to 2 Al and 2 Ni", "bonds_to_the_slab_Å": {"Al1–Ni(s)": [2.47], "Al1–Al(s)": [3.0, 3.13]}, "own_bonds_Å": {"Al1–C2": 2.0, "C2–H3": 1.11, "C2–H4": 1.1, "C2–H5": 1.1, "Al1–C6": 2.01, "C6–H7": 1.11, "C6–H8": 1.1, "C6–H9": 1.1}, "bader_charge_e": 0.65, "bader_charges_e": {"Al1": 2.2, "C2": -0.66, "H3": -0.04, "H4": -0.03, "H5": -0.04, "C6": -0.67, "H7": -0.04, "H8": -0.03, "H9": -0.04}, "work_function_eV": {"the_layer_alone": 2.76, "with_it": 3.04}, "wavenumbers_cm-1": "73 132 153 162 172 212 219 243 283 543 549 597 613 655 688 1144 1149 1385 1390 1395 1401 2894 2898 2962 2966 2985 2988", "to_the_nearest_spectators_Å": ["Al1–O(l) 1.91", "H4–H(l) 2.22", "H5–H(l) 2.34"], "structure_Å": "Al1 0.00 0.00 1.85; C2 -0.62 1.52 2.98; H3 -0.42 1.34 4.05; H4 -1.72 1.60 2.88; H5 -0.21 2.51 2.72; C6 -0.82 -1.65 2.66; H7 -0.86 -1.57 3.76; H8 -1.85 -1.75 2.29; H9 -0.32 -2.61 2.42; Al(s) 0.07 -2.10 -0.47; Al(s) 2.37 -0.39 0.06; Ni(s) 0.01 0.37 -0.59; O(l) 1.90 -0.14 1.92; H(l) -2.66 3.54 2.35; H(l) 1.13 4.39 2.33"}, "notes": ["Some of the clean face's values are from a cell of another width."], "run_times": ["a search for a fragment's layers with the learned potential PET-MAD (283 atoms): 6,608 s on 16 vCPUs (AMD EPYC).", "anneals by molecular dynamics, and relaxations with a learned potential, and not DFT (188 atoms): 114 s on one shared H100.", "relaxations with a learned potential, and not DFT, 2 runs (188 to 197 atoms): 1 to 2 s each on one shared H100.", "rev-vdW-DF2 relaxation of a slab in our DFT code, 9 runs (188 to 197 atoms): 181 to 479 s each on 16 vCPUs (AMD EPYC, Intel Xeon).", "rev-vdW-DF2 single point on a slab in our DFT code, with a search for lower electronic states, 4 runs (188 to 197 atoms): 45 to 2,565 s each on 16 vCPUs (AMD EPYC, Intel Xeon).", "a search for a fragment's poses with the learned potential PET-MAD (121 atoms): 874 s on 16 vCPUs (Intel Xeon).", "a search for a fragment's poses among spectators with the learned potential PET-MAD (197 atoms): 1,651 s on 16 vCPUs (Intel Xeon).", "r²SCAN+rVV10 single point on a slab in our DFT code, with a search for lower electronic states, 2 runs (188 to 197 atoms): 432 to 703 s each on 16 vCPUs (Intel Xeon).", "optB88-vdW single point on a slab in our DFT code, with a search for lower electronic states, 2 runs (188 to 197 atoms): 96 to 238 s each on 16 vCPUs (AMD EPYC, Intel Xeon).", "RPBE single point on a slab in our DFT code, with a search for lower electronic states, 2 runs (188 to 197 atoms): 100 to 190 s each on 16 vCPUs (AMD EPYC, Intel Xeon).", "rev-vdW-DF2 force constants of an adsorbate by finite differences in our DFT code, 2 runs (197 atoms): 791 to 1,552 s each on 16 vCPUs (AMD EPYC, Intel Xeon)."]}